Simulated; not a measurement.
{"formula": "MgSe2O5", "space_group": "Pbcn", "property": "point defect", "of": {"defect": "O vacancy", "site": ["O", "8d", 0.1912, 0.2086, 0.1572]}, "method": {"name": "r²SCAN supercell at one k-point, searched from several starting structures in PBEsol, corrected for its size, and set against HSE06's band edges", "program": "VASP 6.6.1, with our DFT code for the band edges and the permittivity, and pydefect 0.10.1 for the correction", "known_error": "Seven anion vacancies' levels were 0.6 eV from measured ones on average; formation energies were 0.5 eV off for Schottky and Frenkel pairs, nearly all in halides, and a like calculation of neutral oxygen vacancies was 0.8 eV off."}, "notes": ["The remaining notes are on the crystal's structure and ground state.", "The gap in r²SCAN is typically 20 to 30% too narrow, by our tests."], "caution": "Some of these results are doubtful; see the notes after them.", "values": {"host_band_gap_eV": 4.4, "stable_charges": [2, 1, 0], "further_charges_may_be_stable": true, "transition_levels": [{"charges": "+2/+1", "above_valence_band_eV": 1.27, "below_conduction_band_eV": 3.13}, {"charges": "+1/0", "above_valence_band_eV": 1.67, "below_conduction_band_eV": 2.72}], "formation_energy_with_fermi_level_at_valence_band_top_eV": {"+2": -1.54, "+1": -0.27, "0": 1.4}, "formation_energy_with_fermi_level_in_mid_gap_eV": 1.4, "growth_for_these_energies": {"favours_the_defect": "most", "chemical_potentials_from_elements_at_0_K_eV": {"O": -1.18}, "in_equilibrium_with": ["elemental Se", "solid MgSeO₃ (structure by analogy)"]}, "opposite_growth": {"chemical_potentials_from_elements_at_0_K_eV": {"O": -1.1}, "in_equilibrium_with": ["O₂ gas at 1000 K and 1 bar"], "adds_to_formation_energy_eV": 0.08}, "unpaired_electrons": {"+2": 0, "+1": 1, "0": 0}, "capture_of_a_carrier": {"charge_before": 1, "captures": "electron", "zero_phonon_line_eV": 2.73, "relaxation_energy_eV": 0.78, "mean_phonon_energy_meV": 69, "huang_rhys_factor": 11.3, "classical_barrier_to_nonradiative_capture_eV": 1.21, "emission_peak_if_radiative_eV": 1.95, "emission_width_at_300_K_eV": 0.59}}, "structure": {"cell": {"a": 6.825, "b": 10.39, "c": 6.044}, "sites": [["Mg", "4c", 0, 0.0601, 0.25], ["Se", "8d", 0.1329, 0.3456, 0.0304], ["O", "4c", 0, 0.4315, 0.25], ["O", "8d", 0.1576, 0.0679, 0.5477], ["O", "8d", 0.1912, 0.2086, 0.1572]], "relaxed_in": "r²SCAN", "starting_structure": "a calculated one from the Materials Project"}, "ground_state": {"method": "r²SCAN", "program": "our DFT code", "energy_above_hull_meV_per_atom": 0, "magnetic_order": "none"}, "notes_on_the_results": {"notes": ["Charges from +2 to 0 were calculated, in a supercell of 128 atoms whose images lie 12.4 Å apart. There, at one mean-value k-point, away from Γ, VASP relaxed seven defect structures with PBEsol, and then, with r²SCAN, the best at each charge that the defect held. A relaxation stops, often at its first step in the second functional, once it is predicted to gain under 4 meV more in the first or 8 meV in the second, and that gain is counted. One that runs out of steps may have up to 50 meV left. The size correction (after Kumagai and Oba) uses a static permittivity of 6.8 to 11.4 by axis. Of three sites it is on the one that is lowest at a charge of +2, by 0.13 and 0.96 eV in PBEsol. Its other charges were started only there, and on another site its levels may differ.", "Aligned by the mean electrostatic potential, HSE06's valence-band top lies 0.53 eV below r²SCAN's, and its conduction-band bottom 0.37 eV above r²SCAN's, whose gap is 3.50 eV with the supercell's settings. Unless it is said below, a deep level stays put while those edges move, so its depth changes by that edge's shift.", "At a charge of +2, its nearest Se (at first 1.67 Å away) moves about 0.6 Å outwards. At a charge of +1, with one unpaired electron and 78% of the atoms' spin on one Se and one O, its nearest Se (at first 1.67 Å away) moves about 0.05 Å outwards. At a charge of 0, its nearest Se (at first 1.67 Å away) moves about 0.1 Å inwards.", "At a charge of +1 the defect can capture an electron from the conduction-band bottom, which frees 2.73 eV. The atoms then move, by 2.6 amu^½ Å in mass-weighted distance, and give 0.78 eV to phonons, so the emission peaks at 1.95 eV. Of that relaxation, 0.28 eV is the correction for the cell's size, mostly for the ions' polarisation beyond it. The motion and its forces are only those within the cell. By the forces that set off that motion, the phonons' mean energy is 69 meV, and so the Huang–Rhys factor is 11. That makes the band 0.55 eV wide at half its height in the cold, and 0.59 eV at 300 K. The two states' parabolas cross 1.2 eV up, which is the classical barrier to capture without light. Any error in HSE06's gap passes into these energies. Stiff modes rule the phonons' mean energy, so the Huang–Rhys factor is a lower bound. The electron is taken from its band's edge, though by this method it first traps itself in this crystal, by 1.22 eV, which would lower the zero-phonon line by as much. In our tests in GaN, this method's emission peaks were 0.15 to 0.9 eV too low.", "No run was made at a negative charge, since the search stops where PBEsol shows no level of the defect's own for more electrons, so such a state isn't ruled out.", "O₂ is taken as no richer than at 1000 K and 1 bar, and all else is at 0 K. With the Fermi level less than 0.77 eV above the valence-band top its energy is below zero, so it would form until it had pushed the Fermi level back.", "HSE06 often makes so wide a gap too narrow, by a few tenths of an eV or, in the widest, by over 2 eV, so levels may lie further from one edge or both than is given, and one just inside the true gap may be missed. The edges' error also passes into the formation energies of charged states, and of those with a shallow or localised carrier."]}, "run_times": {"this_property": ["Our DFT code, r²SCAN single point (32 atoms, 24 k-points): 16 s on 4 vCPUs (AMD EPYC).", "Our DFT code, HSE06 single point with band energies (32 atoms, 18 k-points, bands at 1 k-point): 92 s on 16 vCPUs (AMD EPYC).", "Our DFT code, r²SCAN single point with band energies (32 atoms, 75 k-points, bands at 4 k-points): 11 s on 16 vCPUs (AMD EPYC).", "Our DFT code, r²SCAN DFPT Γ-point phonons, permittivity and Born charges with their ground state (32 atoms, 24 k-points, further k-points of its own for the field's response): 2.1 min on 16 vCPUs (AMD EPYC).", "pydefect, finite-size charge corrections, 9 runs: 2 to 4 s each on 4 vCPUs, summing to 26 s.", "Its runs, timed or not, include those on the perfect crystal, and any on an element, but not those behind its hull of competing phases."]}}